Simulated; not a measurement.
{"formula": "Mn7Pd9", "space_group": "I4/mmm", "property": "phonon-limited electrical resistivity", "method": {"name": "Harmonic phonons and their coupling to each spin's electrons by linear response in PBEsol, without spin–orbit coupling, and then the Boltzmann equation with the spins held in the ground state's order, whose result our own script scales to the converged plasma energies", "program": "dft", "known_error": "It leaves out magnons and disorder of the spins, and in our tests it gave 0.24 to 0.79 times the measured resistivities of seven magnets that are ordered at 300 K, and Fe's current a polarisation of 21%, against 77% measured in a film (arXiv:2412.20531)."}, "notes": ["Its metals are perfectly ordered here, and a real alloy of them may not be. The resistivity is the ordered model's. Scattering by disorder is left out, and can far outweigh the phonons', so the disordered alloy's may be many times higher.", "The mesh of phonons stands for a supercell 13 Å wide.", "The resistivity that is given without an axis is the inverse of the conductivity's mean over directions, any mean free path is a mean too, and each plasma energy a root mean square.", "The current is shared between the spins by Ziman's formula, as if only phonons scattered, and no collision flipped a spin.", "Magnons and disorder of the spins are left out. They add to the resistivity and mix the two spins' currents, the more so the nearer the ordering temperature is, which isn't calculated here.", "A magnet's phonons are interpolated plainly, with no correction from the mesh for the Fermi surface, which can put λ a fifth or more off.", "These numbers are for spins that are held in order, which can itself make directions differ. If the real crystal orders only below 300 K, or not at all, then at 300 K its current isn't polarised, and any disordered moments may scatter more than the phonons do.", "It's in PBEsol since we don't run r²SCAN's linear response on magnets.", "The remaining notes are on the crystal's structure and ground state.", "r²SCAN can give a metal moments that are too large, or that the real one lacks, and can choose the wrong order.", "r²SCAN's large moments on Mn made several metals' volumes over 5% too large in our tests."], "caution": "Some of these results are doubtful; see the notes after them.", "values": {"resistivity_300K_microohm_cm": 13, "resistivity_by_axis_300K_microohm_cm": {"a": 13, "c": 14}, "current_weighted_mean_free_path_300K_nm": 33, "currents_spin_polarisation_towards_the_majority_percent": -46, "largest_size_of_that_polarisation_along_any_direction_percent": 48, "carriers_by_spin": {"majority": {"plasma_energy_eV": 2.2, "states_at_fermi_level_per_eV_per_atom": 0.25, "electron_phonon_coupling_lambda": 0.19, "transport_electron_phonon_coupling": 0.2}, "minority": {"plasma_energy_eV": 2.0, "states_at_fermi_level_per_eV_per_atom": 0.074, "electron_phonon_coupling_lambda": 0.059, "transport_electron_phonon_coupling": 0.066}}}, "structure": {"cell": {"a": 8.037, "c": 7.321}, "sites": [["Mn", "2a", 0, 0, 0], ["Mn", "4c", 0, 0.5, 0], ["Mn", "8h", 0.2589, 0.2589, 0], ["Pd", "2b", 0, 0, 0.5], ["Pd", "16n", 0, 0.2518, 0.2399]], "relaxed_in": "r²SCAN", "starting_structure": "a calculated one from the Materials Cloud three-dimensional crystals database, as copied in the data set Massive Atomic Diversity"}, "ground_state": {"method": "r²SCAN", "program": "dft", "energy_above_hull_meV_per_atom": 0, "magnetic_order": "ferrimagnetic"}, "notes_on_the_results": {"notes": ["The values aren't for the structure given, but for the one to which it relaxes again in PBEsol, where its volume is 5.2% smaller and its cell's proportions change by 4%. The moments within its atoms' spheres are 11% below the ground state's, and its net moment is 4.10 μB per formula unit, against the ground state's 4.45.", "Any mean free path isn't scaled to the converged plasma energies, and its convergence wasn't checked. With an eighth of the points on the mesh for the Fermi surface, the resistivity differs by up to 4%. For a spin that carries much of the current, the density of states on the mesh for the Fermi surface is 5% above the converged one, so λ is probably about as much too high. The phonons' own mesh wasn't refined."]}, "run_times": {"this_property": ["PBEsol single point (16 atoms, 45 k-points, spin-polarised): 13 s on 4 vCPUs (AMD EPYC).", "PBEsol single point (16 atoms, 8×8×8 k-mesh, spin-polarised): 17 s on 16 vCPUs (AMD EPYC).", "PBEsol relaxation (16 atoms, 192 k-points, spin-polarised, 7 steps): 19 s on 16 vCPUs (AMD EPYC).", "PBEsol DFPT electron–phonon coupling with its ground state and Boltzmann resistivity (16 atoms, 6×6×6 k-mesh, 2×2×2 q-mesh, 14×14×14 fine k- and q-mesh, spin-polarised): 4.8 h on 60 vCPUs (Intel Xeon).", "Together these used 287 vCPU-hours."]}}